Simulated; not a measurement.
{"formula": "BaMgAsF", "space_group": "P4/nmm", "property": "electric field gradients and quadrupole couplings", "method": {"name": "r²SCAN", "program": "dft", "known_error": "In our tests on 74 crystals, 83 quadrupole couplings of various elements lay typically 10% from the measured ones, and within 25% four times in five, though small ones can be far off."}, "notes": ["The gradients are for atoms at rest. Vzz is the tensor's principal value of largest size. A coupling is the size of eQVzz/h, for the isotope's tabulated quadrupole moment Q (Stone, IAEA, INDC(NDS)-0833, 2021).", "The remaining notes are on the crystal's structure and ground state.", "The gap in r²SCAN is typically 20 to 30% too narrow, by our tests."], "structure": {"origin_choice": 2, "cell": {"a": 4.397, "c": 9.608}, "sites": [["Ba", "2c", 0.25, 0.25, 0.346], ["Mg", "2a", 0.75, 0.25, 0], ["As", "2c", 0.25, 0.25, 0.8401], ["F", "2b", 0.75, 0.25, 0.5]], "relaxed_in": "r²SCAN", "starting_structure": "a calculated one, made by putting other elements into a structure from the Materials Project or the Crystallography Open Database and relaxing it with the learned potential PET-OMat"}, "values": {"sites": {"Ba": {"Vzz_1e21_V_per_m2": 3.91, "asymmetry": 0.0, "isotope": "137Ba", "quadrupole_coupling_size_MHz": 22.3, "highest_NQR_line_MHz": 11.2}, "Mg": {"Vzz_1e21_V_per_m2": 0.36, "asymmetry": 0.0, "isotope": "25Mg", "quadrupole_coupling_size_MHz": 1.75, "highest_NQR_line_MHz": 0.526}, "As": {"Vzz_1e21_V_per_m2": 0.106, "asymmetry": 0.0, "Vzz_axis": "along c", "isotope": "75As", "quadrupole_coupling_size_MHz": 0.8, "highest_NQR_line_MHz": 0.4}, "F": {"Vzz_1e21_V_per_m2": 0.22, "asymmetry": 0.0}}}, "ground_state": {"method": "r²SCAN", "program": "dft", "energy_above_hull_meV_per_atom": 0, "magnetic_order": "none"}, "notes_on_the_results": {"notes": ["By Löwdin's projections, As's p orbital along the axis of Vzz holds 1.57 electrons, and the two across it 1.55 each on average. These counts move charge from anions to cations, so they compare only between sites with like neighbours, and to about 0.03 electron. In our tests an imbalance of under 0.2 electron followed the gradient poorly."]}, "run_times": {"this_property": ["r²SCAN single point with electric field gradients (8 atoms, 196 k-points): 6 s on 4 vCPUs (AMD EPYC).", "r²SCAN single point (8 atoms, 196 k-points): 7 s on 4 vCPUs (AMD EPYC).", "Together these used 52 vCPU-seconds."]}}